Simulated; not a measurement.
{"formula": "C8H8BrN3O2S", "space_group": "P-1", "property": "relaxed structure and formation energy", "method": {"name": "r²SCAN+rVV10", "program": "dft", "known_error": "On molecular and organic crystals with hydrogen in our tests, none with a Hubbard U, it put 14 formation energies 0.1 eV per atom below their measured enthalpies, and made volumes 5% too small, on average. Its competing phases and elements may have used any of our builds. Put on one zero, their energies agreed within 0.13 meV per atom in nine of ten, but about one magnetic run in fifty ended in another state."}, "notes": ["The hull is built from a list of measured and predicted phases of these elements, in the same method. Most of those were relaxed by a learned potential and then loosely by DFT, which in a few left the potential's cell as it was.", "The formation energy leaves out zero-point energy, which matters with so much hydrogen, and in our tests those of compounds rich in N–H bonds lay 0.06 to 0.19 eV per atom below their measured enthalpies.", "The cohesive energy is relative to free atoms, and not to free molecules.", "An organic compound can lie far above the hull and still keep, since its bonds change only over high barriers.", "The groups are judged by their atoms' distances, and leave out bonds to metals.", "A label such as C1 counts that element's sites, in the structure's order.", "The formation energy is relative to graphite, H₂ molecules, O₂ molecules, N₂ molecules, orthorhombic S₈ and solid Br₂.", "Our list of phases has no other structure of this formula, so none was compared.", "In a crystal of molecules, the gap in r²SCAN+rVV10 was typically 35 to 45% narrower than by G₀W₀ in our tests."], "structure": {"cell": {"a": 4.331, "b": 8.576, "c": 14.301, "alpha": 100.82, "beta": 91.37, "gamma": 103.8}, "sites": [["C", "2i", 0.0112, 0.0121, 0.2118], ["C", "2i", 0.0079, 0.8214, 0.7406], ["C", "2i", 0.011, 0.3061, 0.8867], ["C", "2i", 0.1629, 0.755, 0.2005], ["C", "2i", 0.1795, 0.9139, 0.2499], ["C", "2i", 0.1606, 0.0505, 0.8768], ["C", "2i", 0.1682, 0.2067, 0.9253], ["C", "2i", 0.3825, 0.5369, 0.3854], ["H", "2i", 0.0087, 0.3944, 0.4423], ["H", "2i", 0.0189, 0.4291, 0.9242], ["H", "2i", 0.2975, 0.6807, 0.2291], ["H", "2i", 0.2876, 0.9733, 0.9054], ["H", "2i", 0.3162, 0.184, 0.3707], ["H", "2i", 0.2189, 0.3663, 0.6721], ["H", "2i", 0.3924, 0.8855, 0.3645], ["H", "2i", 0.353, 0.5771, 0.7112], ["O", "2i", 0.1898, 0.7497, 0.7717], ["O", "2i", 0.3602, 0.9749, 0.3333], ["N", "2i", 0.1686, 0.3978, 0.3906], ["N", "2i", 0.1913, 0.2494, 0.3394], ["N", "2i", 0.3961, 0.4687, 0.6769], ["S", "2i", 0.3506, 0.7154, 0.4564], ["Br", "2i", 0.3986, 0.2845, 0.0463]], "relaxed_in": "r²SCAN+rVV10", "before_relaxation": {"source": "a measured one from the Crystallography Open Database", "space_group": "P-1", "cell": {"a": 4.494, "b": 8.673, "c": 14.404, "alpha": 101.34, "beta": 91.79, "gamma": 103.66}, "sites": [["C", "2i", 0.0021, 0.0125, 0.2137], ["C", "2i", 0.008, 0.8197, 0.7383], ["C", "2i", 0.0256, 0.3012, 0.8847], ["C", "2i", 0.1428, 0.7569, 0.2003], ["C", "2i", 0.1598, 0.9117, 0.2501], ["C", "2i", 0.1646, 0.0498, 0.8748], ["C", "2i", 0.1756, 0.2044, 0.9241], ["C", "2i", 0.3739, 0.5358, 0.3881], ["H", "2i", 0.023, 0.395, 0.43], ["H", "2i", 0.0401, 0.4072, 0.9168], ["H", "2i", 0.2475, 0.6915, 0.225], ["H", "2i", 0.2697, 0.9858, 0.9008], ["H", "2i", 0.287, 0.193, 0.371], ["H", "2i", 0.3, 0.376, 0.676], ["H", "2i", 0.36, 0.913, 0.368], ["H", "2i", 0.371, 0.567, 0.697], ["O", "2i", 0.1829, 0.7491, 0.7675], ["O", "2i", 0.3339, 0.9724, 0.3336], ["N", "2i", 0.1712, 0.3982, 0.3907], ["N", "2i", 0.1913, 0.2495, 0.3381], ["N", "2i", 0.4082, 0.4717, 0.6724], ["S", "2i", 0.3403, 0.712, 0.4573], ["Br", "2i", 0.4, 0.2791, 0.0447]]}}, "values": {"formation_energy_eV_per_atom": -0.2, "energy_above_hull_meV_per_atom": 258, "cohesive_energy_eV_per_atom": 4.77, "band_gap_eV": 3.07, "gap_is_direct": false, "least_direct_gap_eV": 3.09, "density_g_per_cm3": 1.91, "volume_Å3_per_atom": 10.99, "magnetic_order": "none", "covalent_groups_of_non_metals_per_formula_unit": {"C8H8BrN3O2S": 1}, "dimensions_of_bonding": 0, "is_polar": false, "nearest_neighbours_Å": {"H–O": 0.99, "H–N": 1.01, "C–H": 1.08, "C–O": 1.23, "C–N": 1.33, "C–C": 1.38, "C–S": 1.71, "C–Br": 1.9}, "neighbours": {"C1": "3 C (1 at 1.40, 1 at 1.41 and 1 at 1.48 Å)", "C2": "1 O at 1.23 Å, 1 N at 1.37 Å and 1 C at 1.48 Å", "C3, C4 and C6": "1 H at 1.08 to 1.09 Å and 2 C at 1.38 to 1.40 Å (C–C–C 119 to 121°)", "C5": "1 O at 1.35 Å and 2 C at 1.40 and 1.41 Å", "C7": "2 C at 1.38 and 1.39 Å (121° apart) and 1 Br at 1.90 Å", "C8": "2 N at 1.33 and 1.34 Å (119° apart) and 1 S at 1.71 Å", "H1": "1 N at 1.02 Å, facing 1 S at 2.31 Å (N–H···S 158°)", "H2, H3 and H4": "1 C at 1.08 to 1.09 Å", "H5 and H8": "1 N at 1.02 to 1.03 Å, facing 1 O at 1.83 to 1.87 Å (N–H···O 131 to 168°)", "H6": "1 N at 1.01 Å, facing 1 S at 2.90 Å (N–H···S 124°)", "H7": "1 O at 0.99 Å, facing 1 S at 2.12 Å (O–H···S 162°)", "O1": "1 C at 1.23 Å", "O2": "1 H at 0.99 Å and 1 C at 1.35 Å", "N1 and N2": "1 H at 1.02 Å, 1 C at 1.34 to 1.37 Å and 1 N at 1.37 Å (C–N–N 119 to 121°)", "N3": "2 H at 1.01 and 1.03 Å (117° apart) and 1 C at 1.33 Å", "S": "1 C at 1.71 Å", "Br": "1 C at 1.90 Å"}, "lowest_mixture_of_other_formulas": [{"formula": "C", "share_of_atoms": 0.348}, {"formula": "(NH4)2SO4", "space_group": "Pna2_1", "share_of_atoms": 0.326, "formation_energy_eV_per_atom": -0.92, "structure_is_from": "the Materials Project"}, {"formula": "NH4Br", "space_group": "P-43m", "share_of_atoms": 0.261, "formation_energy_eV_per_atom": -0.6, "structure_is_from": "the Materials Project"}, {"formula": "N2", "space_group": "P4_2/mnm", "share_of_atoms": 0.043, "formation_energy_eV_per_atom": -0.047, "structure_is_from": "the Materials Project"}, {"formula": "S", "share_of_atoms": 0.022}], "energy_above_that_mixture_meV_per_atom": 258}, "measured": ["Measured at 292 K: a = 4.494 Å, b = 8.673 Å, c = 14.404 Å, α = 101.34°, β = 91.79° and γ = 103.66° (Acta Crystallographica E, 2007; COD 2214786). The relaxed volume is 5.2% smaller. In the measured cell, the relaxed fractional coordinates put every atom but H within 0.12 Å of its measured place, and every H within 0.36 Å. A measured place of H is often rough, above all where it was found with X-rays, which hardly see H and put it too near the atom that it is bonded to.", "Measured: volume 11.59 Å³/atom (292 K, diffraction)."], "notes_on_the_results": {"notes": ["DFT reaches this structure both by itself and after a learned potential has taken the relaxation's first steps. No distortion of lower symmetry was looked for, except any that an order of spins or orbitals brings, so the crystal may be unstable against one.", "Its volume ends 5% smaller than in the measured structure from which it began. The calculation leaves out thermal and zero-point expansion.", "The strongest bonds, judged by their lengths, form separate C₈H₈O₂N₃SBr groups, and the shortest contact between those is H–O at 1.87 Å. Between atoms other than H it is O–N at 2.88 Å.", "No moments survive from a start with parallel spins.", "The band gap is indirect, from the zone-boundary point k = (0.5, −0.5, 0.5) to the zone-boundary point k = (0.5, 0, 0). The least direct gap lies at the zone-boundary point k = (0.5, 0, 0). Here k is in the reciprocal axes of the conventional cell."]}, "run_times": {"relaxation_and_ground_state": ["The learned potential PET-MAD, first guess at the structure, which DFT may not use (46 atoms): 45 s on 4 vCPUs (AMD EPYC).", "r²SCAN+rVV10 single point, 2 runs (46 atoms, spin-polarised): 11 s (20 k-points) and 11 s (24 k-points) on 16 vCPUs (AMD EPYC).", "r²SCAN+rVV10 relaxation, 4 runs (46 atoms): from 11 s (24 k-points, 2 steps) to 31 s (20 k-points, 16 steps) on 16 vCPUs (AMD EPYC), summing to 83 s.", "r²SCAN+rVV10 single point with band energies, 2 runs (46 atoms, 24 k-points): 10 s (bands at 14 k-points) and 17 s (bands at 69 k-points) on 16 vCPUs (AMD EPYC).", "Together these used 38 vCPU-minutes."]}}